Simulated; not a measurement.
{"formula": "TiPd6Au2", "space_group": "Fmmm", "property": "electric field gradients and quadrupole couplings", "method": {"name": "r²SCAN", "program": "our DFT code", "known_error": "These runs use's own PAW data, which differ from the ground state's."}, "notes": ["The gradients are for atoms at rest. Vzz is the tensor's principal value of largest size. A coupling is the size of eQVzz/h, for the isotope's tabulated quadrupole moment Q (Stone, IAEA, INDC(NDS)-0833, 2021). A site's number counts its element's sites in the structure's order.", "Spin–orbit coupling is left out, which can move the gradients at and beside Au. In our tests it moved some heavy elements' by next to nothing, and Bi's in Bi₂Se₃ by over half."], "caution": "Some of these results are doubtful; see the notes after them.", "values": {"sites": {"Ti": {"Vzz_1e21_V_per_m2": 0.66, "asymmetry": 0.68, "isotope": "49Ti", "quadrupole_coupling_size_MHz": 3.97, "highest_NQR_line_MHz": 0.808}, "Pd1": {"Vzz_1e21_V_per_m2": -6.06, "asymmetry": 0.32, "isotope": "105Pd", "quadrupole_coupling_size_MHz": 96.7, "highest_NQR_line_MHz": 28.5}, "Pd2": {"Vzz_1e21_V_per_m2": 6.66, "asymmetry": 0.21, "isotope": "105Pd", "quadrupole_coupling_size_MHz": 106, "highest_NQR_line_MHz": 31.6}, "Au": {"Vzz_1e21_V_per_m2": -9.27, "asymmetry": 0.02, "Vzz_axis": "along b", "isotope": "197Au", "quadrupole_coupling_size_MHz": 123, "highest_NQR_line_MHz": 61.3}}}, "structure": {"cell": {"a": 4.034, "b": 11.489, "c": 11.972}, "sites": [["Ti", "4a", 0, 0, 0], ["Pd", "8h", 0, 0.3376, 0], ["Pd", "16m", 0, 0.1661, 0.1615], ["Au", "8i", 0, 0, 0.3345]], "relaxed_in": "r²SCAN", "starting_structure": "a calculated one from the Alexandria database"}, "ground_state": {"method": "r²SCAN", "program": "our DFT code", "energy_above_hull_meV_per_atom": 11, "magnetic_order": "none"}, "notes_on_the_results": {"notes": ["By Löwdin's projections in our DFT code, Au's d orbitals hold 9.66 electrons, and dxy + dx²−y² − (dxz + dyz)/2 − dz² is −0.03, with z along the axis of Vzz. These counts move charge from anions to cations, so they compare only between sites with like neighbours, and to about 0.03 electron. A positive imbalance makes Vzz more positive, but uneven p orbitals, which aren't counted, often outweigh it.", "The gradient at Pd1 and Pd2 is what is left of large parts that cancel. In our repeats of gradients over 0.3 × 10²¹ V/m² that passed our other checks, our DFT code's and VASP's sizes differed by over a quarter at 3 of 36 sites of Pd.", "The gradient at Au is less sure than the known error says. Those of linear gold(I) were 11 to 38% too small, and those of square-planar gold(III) up to 1.9 mm/s off, most of all where the measured one is near zero.", "At Ti, Pd1 and Pd2, a coarser mesh of k-points may change the gradient by up to a quarter, or by 0.04 × 10²¹ V/m² where it is small.", "The remaining notes are on the crystal's structure and ground state.", "Another structure of this formula, one built by analogy with a form of ZrPd₆Au₂, in space group P4_2/mnm, lies 11 meV per atom below the crystal."]}, "run_times": {"this_property": ["Our DFT code, r²SCAN single point with electric field gradients (9 atoms, 3,000 k-points): 39 s on 16 vCPUs (Intel Xeon).", "Our DFT code, r²SCAN single point with electric field gradients on a coarser k-mesh as a check (9 atoms, 1,536 k-points): 91 s on 4 vCPUs (Intel Xeon).", "Our DFT code, r²SCAN single point (9 atoms, 648 k-points): 52 s on 4 vCPUs (Intel Xeon).", "Together these used 20 vCPU-minutes."]}}